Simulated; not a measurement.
{"formula": "TaNbCS2", "space_group": "P3m1", "property": "Bader charges", "method": {"name": "r²SCAN+rVV10, with Bader's analysis of the density", "program": "our DFT code", "known_error": "In our tests on over 100 crystals, our DFT code's and VASP's mean charges of an element differed by 0.01 e in the median, and by about 0.3 e at most, in perchlorates, where our DFT code's match a calculation with all the electrons."}, "notes": ["A Bader charge is not an oxidation state: in a salt it's usually smaller, and in an alloy it also counts how the atoms share the space.", "Our own script averages the atoms' charges, and gives any maximum of the density on a bond between two like atoms of a non-metal or metalloid to those atoms.", "Electrons between the atoms, as in an electride, count as an atom's unless the density has a maximum there.", "The values leave out spin–orbit coupling."], "structure": {"cell": {"a": 3.277, "c": 8.632}, "sites": [["Ta", "1a", 0, 0, 0], ["Nb", "1b", "1/3", "2/3", 0.2749], ["C", "1c", "2/3", "1/3", 0.1343], ["S", "1a", 0, 0, 0.4622], ["S", "1b", "1/3", "2/3", 0.8136]], "relaxed_in": "r²SCAN+rVV10", "starting_structure": "a calculated one from the Open Quantum Materials Database"}, "values": {"mean_charges_e": {"Ta": 1.96, "Nb": 1.78, "C": -1.97, "S": -0.89}, "mean_basin_volumes_Å3": {"Ta": 11.3, "Nb": 11.4, "C": 11.9, "S": 22.8}}, "ground_state": {"method": "r²SCAN+rVV10", "program": "our DFT code", "energy_above_hull_meV_per_atom": 31, "magnetic_order": "none"}, "run_times": {"this_property": ["Our DFT code, r²SCAN+rVV10 single point with Bader charges (5 atoms, 1,125 k-points): 17 s on 4 vCPUs (AMD EPYC)."]}}